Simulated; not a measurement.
{"formula": "YNbO4", "space_group": "C2/c", "property": "band gap under pressure", "method": {"name": "r²SCAN, from cells of slightly less and more volume with the shape and atoms relaxed, at 0 K", "program": "dft", "known_error": "In our tests of r²SCAN on nine mostly stiff crystals without moments, the gap's dE/d ln V was on average 1.0 eV from the measured one and its dE/dP 7 meV per GPa, though a soft crystal's error per GPa can be many times that."}, "notes": ["The remaining notes are on the crystal's structure and ground state.", "In a wide-gap oxide of Ti, V, Nb, Ta, Mo or W, the gap in r²SCAN is typically 0 to 15% below the measured edge of absorption, by our tests."], "caution": "Some of these results are doubtful; see the notes after them.", "structure": {"cell": {"a": 7.084, "b": 10.985, "c": 5.093, "beta": 131.81}, "sites": [["Y", "4e", 0, 0.1285, 0.25], ["Nb", "4e", 0, 0.6081, 0.25], ["O", "8f", 0.1604, 0.2896, 0.6617], ["O", "8f", 0.2469, 0.4675, 0.2017]], "relaxed_in": "r²SCAN", "starting_structure": "a measured one from the Crystallography Open Database"}, "values": {"gap_slope_with_pressure_meV_per_GPa": -5.6, "gap_slope_with_log_volume_eV": 0.82, "least_direct_gap_slope_with_log_volume_eV": null, "hydrostatic_bulk_modulus_GPa": 148}, "ground_state": {"method": "r²SCAN", "program": "dft", "energy_above_hull_meV_per_atom": 0, "band_gap_eV": 4.14, "magnetic_order": "none"}, "notes_on_the_results": {"notes": ["With 2% less and more volume (steps of 0.02 in ln V), and the shape and atoms relaxed, the pressure changes by +3.13 and −2.79 GPa, which is a bulk modulus of 148 GPa. Each 1% of volume changes a by 0.37%, b by 0.44% and c by 0.29%, and the angles too.", "The r²SCAN gap changes by −13 meV when squeezed and by +20 meV when stretched, so dE/d ln V is 0.82 eV and dE/dP is −5.6 meV per GPa.", "The least direct gap changes by 0 meV when squeezed and by −27 meV when stretched. Those make no single slope. The squeezed side alone gives a dE/d ln V of 0.01 eV and the stretched side −1.35, and neither counts as a result.", "A slope of under 1 eV in the volume is within the method's error, so even its sign is unsure."]}, "run_times": {"this_property": ["r²SCAN relaxation in a fixed cell, 9 runs (12 atoms, 288 k-points): from 9 s (3 steps) to 64 s (7 steps) on 16 vCPUs (AMD EPYC), summing to 4.2 min.", "r²SCAN single point with band energies, 3 runs (12 atoms, bands at 47 k-points): from 11 s (75 k-points) to 11 s (60 k-points) on 4 vCPUs (AMD EPYC), summing to 33 s.", "Together these used 70 vCPU-minutes."]}}